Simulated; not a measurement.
{"formula": "La2CdIn", "space_group": "Fm-3m", "property": "magnetic ground state among collinear orders", "method": {"name": "r²SCAN", "program": "dft", "known_error": "On metals with no moment on V to Ni or in an f shell in our tests, it told rightly whether a magnet has a net moment or is an antiferromagnet in 4 of 7, gave moments to 7 of 18 that have no magnetic order, and made weak magnets' moments several times too large. Its competing phases and elements may have used any of our builds. Put on one zero, their energies agreed within 0.13 meV per atom in nine of ten, but about one magnetic run in fifty ended in another state."}, "notes": ["The moments are spins alone, and a site's is that within a sphere whose radius is about 0.4 of its atom's shortest bond."], "caution": "Some of these results are doubtful; see the notes after them.", "structure": {"cell": {"a": 7.904}, "sites": [["La", "8c", 0.25, 0.25, 0.25], ["Cd", "4a", 0, 0, 0], ["In", "4b", 0.5, 0.5, 0.5]], "relaxed_in": "r²SCAN", "starting_structure": "a calculated one from the Materials Project"}, "values": {"magnetic_order": "ferromagnetic", "kind_of_order_is_decided_in_this_method": true, "net_moment_μB_per_formula_unit": 0.87, "magnetisation_T": 0.082, "site_moments_μB": {"La": 0.2, "Cd": 0.07, "In": -0.06}, "spin_polarisation_at_fermi_level_percent": -7, "list_of_orders": [{"order": "parallel spins", "energy_meV_per_magnetic_atom": 0}, {"order": "no moments", "energy_meV_per_magnetic_atom": 11.4}]}, "ground_state": {"method": "r²SCAN", "program": "dft", "energy_above_hull_meV_per_atom": 0}, "notes_on_the_results": {"notes": ["By their coarse meshes of k-points, the list's energies can be several meV off.", "The polarisation is averaged over about 0.1 eV, and is negative since it favours the minority spin.", "DFT often gives a metal weak moments that the real one lacks, so this one's may not be real.", "This is the lowest state found from eight collinear starts. The list's distances and energies, per La, are from rougher runs with fewer k-points, on the structure relaxed from parallel spins. With the two compared states relaxed and with the full k-points, the best other state lies 10.5 meV per La higher."]}}